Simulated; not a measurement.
{"formula": "LiAsI4", "space_group": "C2/c", "property": "orbital make-up of the electronic states", "method": {"name": "r²SCAN+rVV10, with Löwdin's projections of the states", "program": "our DFT code", "known_error": "In our tests on 61 crystals, our DFT code and VASP agreed within 0.05 eV on a centre and 1 point on a share nine times in ten, but another choice of orbitals often changes a share by 10 to 60% of itself, and typically moves a centre by 0.1 eV, or by 0.3 for an early metal's d and 0.7 for a metal's p."}, "notes": ["Our DFT code projects the states on free atoms' orbitals, made orthogonal by Löwdin's method, and our own script averages over energy, so counts and shares are approximate.", "A shell's centre is the mean energy of the middle 80% of its filled states, over all its element's atoms, and its marks are the means around their 10% and 90% points. Its count includes its share of the bonds, so a formally empty shell has one too.", "Energies are from the valence-band top, and states are counted down to −17 eV. A shell may have gaps between its marks, so its centre is a mean and needn't be a level. Weight in a distant band can pull a mark far out, and the centre too.", "The shares of the highest filled and the lowest empty state are means over any states that are degenerate with them. Those within 0.3 eV can differ, since a flatter band nearby can outweigh that state.", "The rest of the states lies in shells that aren't named, such as most elements' outer s, or in no orbital, as between the atoms. Most metals' empty p shells aren't projected on, so their neighbours' counts and shares take in part of that weight.", "These states are calculated without spin–orbit coupling, which would split I 5p.", "The remaining notes are on the crystal's structure and ground state.", "The gap of a halide in r²SCAN+rVV10 is typically 25 to 35% too narrow, by our tests.", "With spin–orbit coupling a gap in r²SCAN+rVV10 is usually too narrow, so it needn't be nearer the real one than the gap without."], "values": {"filled_shells": {"As 4s": {"electrons_per_atom": 2.0, "centre_eV": -10.07, "lower_mark_eV": -13.3, "upper_mark_eV": -2.4}, "As 4p": {"electrons_per_atom": 2.7, "centre_eV": null, "lower_mark_eV": null, "upper_mark_eV": -2.2}, "I 5p": {"electrons_per_atom": 5.3, "centre_eV": -1.54, "lower_mark_eV": -3.7, "upper_mark_eV": -0.3}}, "shares_within_0.3_eV_of_the_valence_band_top_percent": {"I 5p": 94, "As 4s": 4, "As 4p": 1, "the rest": 1}, "shares_within_0.3_eV_of_the_conduction_band_bottom_percent": {"As 4p": 52, "I 5p": 36, "the rest": 12}, "shares_of_the_highest_filled_state_percent": {"I 5p": 90, "As 4s": 9, "As 4p": 1, "the rest": 1}, "shares_of_the_lowest_empty_state_percent": {"As 4p": 51, "I 5p": 38, "the rest": 12}}, "structure": {"cell": {"a": 8.216, "b": 16.706, "c": 7.213, "beta": 124.15}, "sites": [["Li", "4e", 0, 0.0692, 0.25], ["As", "4e", 0, 0.5797, 0.25], ["I", "8f", 0.237, 0.3132, 0.7398], ["I", "8f", 0.2479, 0.4401, 0.2322]], "relaxed_in": "r²SCAN+rVV10", "starting_structure": "a calculated one from the Alexandria database"}, "ground_state": {"method": "r²SCAN+rVV10", "program": "our DFT code", "energy_above_hull_meV_per_atom": 26, "magnetic_order": "none"}, "notes_on_the_results": {"notes": ["Part of As 4p lies far down, among the s bands, which pull its lower mark down to −9.6 eV, and can pull its centre too, which comes out at −3.94 eV, so neither is given as a value."]}, "run_times": {"this_property": ["Our DFT code, r²SCAN+rVV10 single point with density of states (12 atoms, 4×4×4 k-mesh, 9×9×9 k-mesh for the density of states): 87 s on 16 vCPUs (Intel Xeon)."]}}